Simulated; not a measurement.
{"property": "capture of carriers at a defect's level", "host": "diamond", "formula": "C", "space_group": "Fd-3m", "defect": "Li on a site of C", "symbol": "Li_C", "level": "(-1/-2)", "series": ["Capture at the levels of Li_C in diamond", "Capture at the (-1/-2) level of Li_C in diamond, alone and with a neighbouring defect", "Capture at the (-1/-2) level of defects on a site of C in diamond", "Capture at the (-1/-2) level of Li on a group-IV site, in several hosts"], "method": "Every value is calculated by DFT, and not measured, in our plane-wave PAW DFT code. Each is under its method's name: the screened hybrid HSE06; DD-r²SCAN, which is r²SCAN with a share of 1/ε∞ = 0.173 of unscreened exact exchange; the middle-range hybrid HISS; or plain r²SCAN, whose gap is too narrow. The cell has 216 sites, on r²SCAN's lattice, with a shifted 2×2×2 k-mesh and smooth cutoffs centred on 390 eV (HSE06, DD-r²SCAN, HISS and r²SCAN). Each charge's start came from a search of many sites, shapes and spins in r²SCAN and HSE06. HSE06 relaxed those starts. To find two states that a downhill path joins, one charge's structure is then given the other charge and relaxed. Each method relaxed both states at those spins, and followed each along the line through the minima, with closed shells kept unpolarised. Lower electronic states were searched for at both minima's structures, and not at the other points. The points take a looser SCF tolerance than the default, which moved a test's energy by under 0.2 meV. Where the carrier leaves its orbital on the defect, the difference of the two curves is extended as a straight line. Levels have Kumagai and Oba's correction (Phys. Rev. B 89, 195205), and count from that method's own band edges. Cross-sections follow Alkauskas, Yan and Van de Walle (Phys. Rev. B 90, 075202), on each method's anharmonic curves. All take HSE06's electron–phonon coupling with the bands within 26 meV of the edge, uncorrected for the cell's charge, and a point charge's Sommerfeld factor at HSE06's harmonic mean mass. That analysis is by our own code. There is no spin–orbit coupling, dispersion term, vibrational entropy or narrowing of the gap by vibrations.", "lab_check": {"result": "This kind missed most of the marks that were set before it was compared with measurements. Only its levels passed. The figures are HSE06's, mostly for Si, Ge and GaN, and no gate oxide or silicon nitride was checked.", "levels": "Passed in HSE06 and DD-r²SCAN, and missed in the other two. 55 of 57 were found, and missed by 0.13 eV on average (10% of the gap), and by up to 0.67. DD-r²SCAN's missed by 0.13, HISS's by 0.18 and r²SCAN's by 0.28. Differences within a host missed by 0.14 eV, which is 90% of their mean size, though those over 0.2 eV had the right sign in 93% of pairs. The only three in oxides (Ga₂O₃ and ZnO) were all about 0.4 eV too shallow (34 to 71% of their depth). HSE06's gaps of GaN and AlN are 8% too narrow, and the other hybrids' 5 to 16% too wide. Oxides' gaps may be further off.", "relaxation_energies": "Missed. 20 were too large by 0.17 eV on average (53% of the measured mean), as an offset and not a factor, and the other hybrids' were larger still. In GaN about 0.07 eV of that comes from how the measured ones are defined. Changes within a host were good to 28%, and those over 0.1 eV had the right sign in 96% of pairs. Ten phonon energies were 37% too low, largely as they leave out the ions beyond the cell.", "light": "Missed. All 16 energies were too low, by 0.45 eV on average (17%; DD-r²SCAN's missed by 12% and HISS's by 11%) and by up to 1.3 in ZnO, though changes over 0.2 eV within a host all had the right sign. Ten widths in GaN were within 11% on average, but their order was unreliable.", "cross_sections": "Missed badly. 30 of 44 got a value. The 16 that release under three times their relaxation energy were off by a median factor of 10, and by up to 10⁵. The other 14 were off by a median factor of about 6,000, and by up to 10¹⁰ or more, nearly all too low, as were all 7 at attractive centres.", "barriers": "Missed. The cross-sections' own had a value for only 11, which missed by 0.02 eV on average, or as much as their size. Of the 16 classical barriers on the curves, 8 were under 0.1 eV, and the rest were 0.12 to 2.3 eV. So a high barrier or a small cross-section here doesn't show that the real capture is slow."}, "known_error": "A random sample, of 69 levels of 25 defects, was repeated in HSE06 in a cell about twice as large, at one k-point. In gaps over 2 eV the levels moved by 0.3% of the gap on average, the relaxation energies by 1.5% of their mean and the barriers by 5% of theirs. In narrower gaps those were 1.3%, 7% and 27%, the last mostly in a few cases. Cross-sections typically moved under twofold, but at worst by over 10⁵ (in Ge). By the later, fuller set of those repeats, about one in nine distances between the minima, and one in seven Huang–Rhys factors, moved by 10% or more. Searching 26 crossings in all coordinates changed their barriers by about 20% of their mean, and lowered 5 by over 0.1 eV. In a small cell, VASP's HSE06 repeated 172 sums of the two relaxation energies to 0.3% of their mean in the wider gaps, and to 0.5% in the narrower. In one more it ended in another electronic state, and was 55% higher. A barrier that rests on an extended curve is rough. Searching 47 defects again, with three times the random moves, found a state that was over 0.1 eV lower at 5 of their 154 stable charges (3%), all in oxides.", "definitions": "Q is the mass-weighted distance along the straight line from the higher charge's minimum (x = 0) to the lower's (x = 1). A charge's relaxation energy is its energy at the other's structure above its own minimum. Its phonon energy is from the cell's curvature along Q about that minimum, and its Huang–Rhys factor counts the phonons in its relaxation. A barrier on the curves is the least classical energy at which the two states meet, with the carrier at its band's edge. Tunnelling or a crossing off the line can make a real activation energy far lower, and a repulsive centre's field adds to it. Marcus's is (released − λ)²/4λ, for the mean relaxation energy λ, where the two are within twofold. A capture is inverted if it releases more than the final charge's relaxation energy. Light's energies are vertical ones, between the level and that band's edge. They're given where they lie in the gap and both charges keep the carrier on the defect, and don't show that it glows. A width is at half height, for a Gaussian. It takes one vibration along the line for all those in the cell, and so is narrower than they would give wherever soft and stiff ones both take part. A cross-section is for direct capture by many phonons alone, into one final structure, and is the coefficient over √(3kT/m), with the density-of-states mass. It leaves out capture through excited or hydrogen-like states, other vibrations, Auger capture and light, so a real one can be far larger. The carrier is taken to be in its band, though many oxides trap holes by themselves. A host's atom between the sites, with an empty site beside it, has sometimes just swung aside by about 1 Å, with its bonds whole. A small v is a vacancy.", "notes_with_values_in_HSE06_unless_they_name_another_method": ["Some of these results are doubtful; see the notes after them."], "band_gap_eV": {"HSE06": 5.29, "DD-r²SCAN": 5.59, "HISS": 6.02, "r²SCAN": 4.36}, "level_above_valence_band_eV": {"HSE06": 3.3, "DD-r²SCAN": 3.44, "HISS": 3.68, "r²SCAN": 2.83}, "distance_between_the_minima_u½Å": {"HSE06": 0.54, "DD-r²SCAN": 0.48, "HISS": 0.5, "r²SCAN": 0.54}, "longest_move_of_an_atom_Å": {"HSE06": 0.14, "DD-r²SCAN": 0.1, "HISS": 0.09, "r²SCAN": 0.14}, "states": [{"charge": -1, "net_spin_μB": 2, "structure_in_HSE06": "One Li lies on a 4-fold site of C, with 8 C at 1.69 to 2.43 Å.", "relaxation_energy_eV": {"HSE06": 0.17, "DD-r²SCAN": 0.17, "HISS": 0.2, "r²SCAN": 0.14}, "phonon_energy_meV": {"HSE06": 68, "DD-r²SCAN": 78, "HISS": 82, "r²SCAN": 65}, "Huang_Rhys_factor": {"HSE06": 2.5, "DD-r²SCAN": 2.2, "HISS": 2.4, "r²SCAN": 2.2}}, {"charge": -2, "net_spin_μB": 1, "structure_in_HSE06": "One Li lies on a 4-fold site of C, with 7 C at 1.70 to 2.40 Å.", "relaxation_energy_eV": {"HSE06": 0.18, "DD-r²SCAN": 0.18, "HISS": 0.21, "r²SCAN": 0.17}, "phonon_energy_meV": {"HSE06": 83, "DD-r²SCAN": 82, "HISS": 83, "r²SCAN": 80}, "Huang_Rhys_factor": {"HSE06": 2.2, "DD-r²SCAN": 2.2, "HISS": 2.5, "r²SCAN": 2.2}}], "electron_capture": {"reaction": "Li_C(-1) + e⁻ → Li_C(-2)", "centre": "repulsive", "energy_released_eV": {"HSE06": 1.99, "DD-r²SCAN": 2.15, "HISS": 2.34, "r²SCAN": 1.53}, "barrier_rests_on_an_extended_curve_in": "HSE06, DD-r²SCAN, HISS and r²SCAN", "barrier_on_the_curves_eV": {"HSE06": "over 2.5", "DD-r²SCAN": "over 2.5", "HISS": "over 2.5"}, "Marcus's_barrier_eV": {"HSE06": "over 2.5", "DD-r²SCAN": "over 2.5", "HISS": "over 2.5", "r²SCAN": "over 2.5"}, "emitted_light_eV": {"HSE06": 1.81, "DD-r²SCAN": 1.97, "HISS": 2.13, "r²SCAN": 1.35}, "its_width_at_0_K_eV": {"DD-r²SCAN": 0.28, "HISS": 0.31}, "absorbed_light_that_frees_the_carrier_eV": {"HSE06": 2.16, "DD-r²SCAN": 2.32, "HISS": 2.54, "r²SCAN": 1.67}, "doubts_on_the_cross_section": "In HSE06 the capture releases over three times its relaxation energy, where one vibration gives far too little, and other routes usually take over. The coupling is that of one of several orbitals of nearly the same energy, so the carrier's own may differ.", "direct_multiphonon_cross_section_at_300_K_cm²": {"HSE06": "under 1e-24", "DD-r²SCAN": "under 1e-24", "HISS": "under 1e-24", "r²SCAN": "under 1e-24"}, "in_HSE06": {"coupling_eV_per_u½Å": 0.026, "coupling_taken_at": "Li_C(-2)", "Sommerfeld_factor_at_300_K": 0.00065}}, "hole_capture": {"reaction": "Li_C(-2) + h⁺ → Li_C(-1)", "centre": "attractive", "energy_released_eV": {"HSE06": 3.3, "DD-r²SCAN": 3.44, "HISS": 3.68, "r²SCAN": 2.83}, "barrier_rests_on_an_extended_curve_in": "HSE06, DD-r²SCAN, HISS and r²SCAN", "barrier_on_the_curves_eV": {"HSE06": "over 2.5", "DD-r²SCAN": "over 2.5", "HISS": "over 2.5", "r²SCAN": "over 2.5"}, "Marcus's_barrier_eV": {"HSE06": "over 2.5", "DD-r²SCAN": "over 2.5", "HISS": "over 2.5", "r²SCAN": "over 2.5"}, "emitted_light_eV": {"HSE06": 3.13, "DD-r²SCAN": 3.27, "HISS": 3.48, "r²SCAN": 2.69}, "its_width_at_0_K_eV": {"HSE06": 0.24, "DD-r²SCAN": 0.27, "HISS": 0.29}, "absorbed_light_that_frees_the_carrier_eV": {"HSE06": 3.48, "DD-r²SCAN": 3.62, "HISS": 3.88, "r²SCAN": 3.0}, "doubts_on_the_cross_section": "In HSE06 the capture releases over three times its relaxation energy, where one vibration gives far too little, and other routes usually take over. The coupling was taken at a minimum beyond the stretch over which the curves follow one orbital, so it may be another orbital's. An attractive centre often captures much faster through its hydrogen-like states.", "direct_multiphonon_cross_section_at_300_K_cm²": {"HSE06": "under 1e-24", "DD-r²SCAN": "under 1e-24", "HISS": "under 1e-24", "r²SCAN": "under 1e-24"}, "in_HSE06": {"coupling_eV_per_u½Å": 0.033, "coupling_taken_at": "Li_C(-1)", "Sommerfeld_factor_at_300_K": 32.0}}, "agreement_between_methods": {"the_level_lies": {"in the gap's upper half": "HSE06, DD-r²SCAN, HISS and r²SCAN"}, "the_lower_barrier_on_the_curves_is": {"neither, within 0.05 eV or both too high": "HSE06, DD-r²SCAN and HISS", "the electron's": "r²SCAN"}, "the_electron's_capture_is": {"inverted": "HSE06, DD-r²SCAN, HISS and r²SCAN"}, "the_hole's_capture_is": {"inverted": "HSE06, DD-r²SCAN, HISS and r²SCAN"}, "range_of_λ_among_the_hybrids_as_percent_of_its_mean": 15}, "atoms_in_HSE06": {"orbital_that_takes_the_carrier": "By Löwdin's projections at x = 0.5 and one k-point, which can make like atoms differ, it has 40% on C3 (mostly p), 14% on C2 (mostly p) and 14% on C1 (mostly p), and 4% on the half of the atoms that is furthest from the defect.", "bonds_and_near_distances_that_change_most_Å_from_-1_to_-2": ["C8–Li1 2.524 → 2.396", "C3–Li1 1.817 → 1.699", "C6–Li1 2.431 → 2.548", "C7–Li1 2.432 → 2.548", "C4–Li1 1.817 → 1.855", "C5–Li1 2.431 → 2.396"], "columns": "atom | place at x = 0, in Å from the defect's middle | move to x = 1, in Å | moments at x = 0 and 1, in μB", "nearest_atoms": ["Li1 | 0.00 0.00 0.00 | 0.09 0.06 0.09 | 0.09 0.04", "C1 | -1.03 -0.84 1.03 | 0.00 -0.01 -0.04 | 0.18 0.07", "C2 | 1.03 -0.84 -1.03 | -0.04 -0.01 0.00 | 0.18 0.07", "C3 | 0.99 1.15 0.99 | 0.00 0.03 0.00 | 0.39 0.07", "C4 | -0.99 1.15 -0.99 | 0.01 -0.02 0.01 | 0.39 0.38", "C5 | 1.79 -1.64 -0.03 | -0.01 0.00 -0.01 | 0.02 0.01", "C6 | -1.80 -1.64 0.03 | -0.01 -0.01 0.00 | 0.02 0.00", "C7 | 0.03 -1.64 -1.80 | 0.00 -0.01 -0.01 | 0.02 0.00", "C8 | 1.78 0.15 1.78 | 0.00 0.02 0.00 | 0.03 0.01"]}, "curves_in_HSE06": {"columns": "x | Q in u½Å | the cell's energy in eV above its own minimum, of Li_C(-1) | of Li_C(-2). Brackets mark a point that the curve leaves out, as one charge's electrons are changing their state there or before it, and a dash one that wasn't obtained.", "points": ["-4.36 | -2.34 | 2.618 | –", "-3.18 | -1.70 | 1.398 | –", "-2.02 | -1.08 | 0.582 | –", "-0.93 | -0.50 | 0.130 | (0.293)", "0.00 | 0.00 | 0.000 | (0.182)", "0.25 | 0.13 | 0.010 | 0.117", "0.50 | 0.27 | 0.041 | 0.055", "0.75 | 0.40 | 0.093 | 0.014", "1.00 | 0.54 | 0.168 | 0.000", "1.79 | 0.96 | (0.246) | 0.162", "2.49 | 1.34 | – | 0.626", "3.17 | 1.70 | – | 1.422", "3.86 | 2.07 | – | 2.621"]}, "host_crystal": {"primitive_cell_Å": ["0.0000 1.7799 -1.7799", "-1.7799 -1.7799 0.0000", "0.0000 1.7799 1.7799"], "supercell_matrix": [[-3, 0, 3], [-3, 0, -3], [-3, -6, -3]], "nearest_image_Å": 10.7, "means_over_directions_in_r²SCAN": {"optical_permittivity": 5.78, "static_permittivity": 5.78}, "masses_of_one_band_and_valley_in_HSE06": {"electron": {"density_of_states": 0.48, "harmonic_mean": 0.37}, "hole": {"density_of_states": 0.61, "harmonic_mean": 0.33}}}, "notes_on_the_results": {"notes_with_values_in_HSE06_unless_they_name_another_method": ["In HSE06 and r²SCAN the carrier changes its orbital on the defect between the minima. The curves keep to one orbital, so barriers beyond that change are less sure."]}, "run_times": ["HSE06 relaxation and search for lower electronic states in our DFT code, 3 runs (216 atoms): 28 to 41 s each on one H100.", "HSE06 in our DFT code: both charges' relaxations, the points of both curves, and the searches for lower electronic states (216 atoms): 215 s on one H100.", "HSE06 relaxation of the perfect supercell, and band edges in the primitive cell, in our DFT code (216 atoms): 9 s on one H200.", "HSE06 electron–phonon couplings with the band edges in our DFT code (216 atoms): 137 s on one H100.", "DD-r²SCAN in our DFT code: both charges' relaxations, the points of both curves, and the searches for lower electronic states (216 atoms): 266 s on one H100.", "DD-r²SCAN relaxation of the perfect supercell, and band edges in the primitive cell, in our DFT code (216 atoms): 15 s on one H200.", "HISS in our DFT code: both charges' relaxations, the points of both curves, and the searches for lower electronic states (216 atoms): 238 s on one H100.", "HISS relaxation of the perfect supercell, and band edges in the primitive cell, in our DFT code (216 atoms): 27 s on one H200.", "r²SCAN in our DFT code: both charges' relaxations, the points of both curves, and the searches for lower electronic states (216 atoms): 1,476 s on 32 vCPUs (AMD EPYC 9755).", "r²SCAN relaxation of the perfect supercell, and band edges in the primitive cell, in our DFT code (216 atoms): 27 s on 32 vCPUs (Intel Xeon)."]}